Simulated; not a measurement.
{"formula": "HgBiSb", "space_group": "P2_1/m", "property": "Bader charges", "method": {"name": "r²SCAN+rVV10, with Bader's analysis of the density", "program": "our DFT code", "known_error": "In our tests on over 100 crystals, our DFT code's and VASP's mean charges of an element differed by 0.01 e in the median, and by about 0.3 e at most, in perchlorates, where our DFT code's match a calculation with all the electrons."}, "notes": ["A Bader charge is not an oxidation state: in a salt it's usually smaller, and in an alloy it also counts how the atoms share the space.", "Our own script averages the atoms' charges, and gives any maximum of the density on a bond between two like atoms of a non-metal or metalloid to those atoms.", "Electrons between the atoms, as in an electride, count as an atom's unless the density has a maximum there.", "The values leave out spin–orbit coupling."], "values": {"mean_charges_e": {"Hg": -0.11, "Bi": 0.12, "Sb": -0.01}, "mean_basin_volumes_Å3": {"Hg": 34.8, "Bi": 34.4, "Sb": 32.1}}, "structure": {"cell": {"a": 7.091, "b": 4.199, "c": 7.28, "beta": 110.83}, "sites": [["Hg", "2e", 0.0026, 0.25, 0.2771], ["Bi", "2e", 0.3626, 0.25, 0.0363], ["Sb", "2e", 0.6192, 0.25, 0.4587]], "relaxed_in": "r²SCAN+rVV10", "starting_structure": "a calculated one from the Alexandria database"}, "ground_state": {"method": "r²SCAN+rVV10", "program": "our DFT code", "energy_above_hull_meV_per_atom": 109, "magnetic_order": "none"}, "notes_on_the_results": {"notes": ["The remaining notes are on the crystal's structure and ground state.", "Spin–orbit coupling takes the ground state's density of states at the Fermi level from 0.19 to 0.23 per eV per atom."]}, "run_times": {"this_property": ["Our DFT code, r²SCAN+rVV10 single point with Bader charges (6 atoms, 432 k-points): 12 s on 16 vCPUs (AMD EPYC)."]}}